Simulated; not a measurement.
{"formula": "BaTa2O6", "space_group": "Pbam", "property": "surface energy and band edges", "of": {"face": "(1 1 0)", "termination": "half a plane of Ba, with O at 0.41 Å beneath it as cut"}, "method": {"name": "r²SCAN on a slab, with HSE06 for the band edges that are marked so", "program": "dft", "known_error": "In our tests on ten faces, ionisation energies were on average 0.4 eV off in HSE06 and 0.8 in r²SCAN, and up to 1.1 and 1.7 too low (MgO), and seven faces' affinities 0.3 and 0.4 eV off on average, and up to 0.9 and 1.2; the surface energy is untested."}, "notes": ["The cut leaves half of one plane on each side, and a face that ends in a whole plane can have very different values.", "The cut breaks 21.1 Ba–O (2.72 to 2.99 Å) and 4.2 Ta–O (2.07 Å) bonds per nm², for the two new faces together.", "The slab is bare and stoichiometric. A learned potential (PET-OMat) chose its cut and starting positions, from which r²SCAN relaxed it, with its middle held. A reconstruction may have been missed.", "The values leave out spin–orbit coupling.", "The remaining notes are on the crystal's structure and ground state.", "In a wide-gap oxide of Ti, V, Nb, Ta, Mo or W, the gap in r²SCAN is typically 0 to 15% below the measured edge of absorption, by our tests."], "values": {"surface_energy_J_per_m2": 1.07, "ionisation_energy_eV": 4.67, "electron_affinity_eV": 1.2, "ionisation_energy_hse06_eV": 5.4, "electron_affinity_hse06_eV": 0.93, "gap_at_face_eV": 3.47, "tensile_surface_stress_averaged_over_directions_N_per_m": 1.2, "outer_atoms_move_out_from_slab_middle_A": {"Ba": -0.4}}, "structure": {"cell": {"a": 6.097, "b": 10.448, "c": 3.916}, "sites": [["Ba", "2a", 0, 0, 0], ["Ta", "4h", 0.0514, 0.3502, 0.5], ["O", "4g", 0.0862, 0.3473, 0], ["O", "4h", 0.1185, 0.8027, 0.5], ["O", "4h", 0.1959, 0.5359, 0.5]], "relaxed_in": "r²SCAN", "starting_structure": "a guess, made by putting other elements into another crystal's structure, and relaxing or resizing it with learned potentials", "slab": {"atoms": 108, "thickness_A": 15.8, "surface_cell": {"a": 7.83, "b": 12.1, "gamma": 90.0}}}, "ground_state": {"method": "r²SCAN", "program": "dft", "energy_above_hull_meV_per_atom": 0, "magnetic_order": "none"}, "run_times": {"this_property": ["The learned potential PET-OMat, first guess at the structure, which DFT may not use (18 atoms): 11 s on 4 vCPUs (Intel Xeon).", "The learned potential PET-OMat, screening and relaxations of candidate slabs, 3 runs (at most 128 atoms): from 73 s (1 face) to 9.8 min (13 faces) on 16 vCPUs (Intel Xeon), summing to 13 min.", "r²SCAN relaxation in a fixed cell, 6 runs (cell with vacuum): from 19 s (36 atoms, 9 k-points, 6 steps) to 81 s (108 atoms, 6 k-points, 7 steps) on 16 vCPUs (AMD EPYC), summing to 4.0 min.", "r²SCAN single point, 8 runs: from 13 s (18 atoms, 48 k-points) to 42 s (36 atoms, 12 k-points, cell with vacuum) on 4 vCPUs (AMD EPYC), summing to 3.2 min.", "r²SCAN single point, 4 runs (cell with vacuum): from 14 s (72 atoms, 9 k-points) to 42 s (108 atoms, 6 k-points) on 16 vCPUs (AMD EPYC), summing to 98 s.", "r²SCAN single point with band energies, 3 runs (cell with vacuum): from 33 s (72 atoms, 9 k-points, bands at 13 k-points) to 66 s (108 atoms, 6 k-points, bands at 14 k-points) on 16 vCPUs (AMD EPYC), summing to 2.4 min.", "r²SCAN single point with band energies, 2 runs (18 atoms, 30 k-points, bands at 1 k-point): 8 s each on 4 vCPUs (AMD EPYC).", "HSE06 single point with band energies (18 atoms, 30 k-points, bands at 2 k-points): 12 s on 16 vCPUs (AMD EPYC).", "HSE06 single point, 3 runs (cell with vacuum): from 3.9 min (36 atoms, 4 k-points) to 41 min (72 atoms, 2 k-points) on 16 vCPUs, summing to 52 min.", "Together these used 20 vCPU-hours.", "These runs were for 3 cuts of its faces together."]}}